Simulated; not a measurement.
{"formula": "Na5TlF8", "space_group": "I-4", "property": "relaxed structure and formation energy", "method": {"name": "r²SCAN", "program": "dft", "known_error": "On oxides and halides in our tests, it missed measured formation enthalpies by 0.07 eV per atom and volumes by 1% on average. Its competing phases and elements may have used any of our builds. Put on one zero, their energies agreed within 0.13 meV per atom in nine of ten, but about one magnetic run in fifty ended in another state."}, "notes": ["A learned potential took the relaxation's first steps, and DFT finished it. No distortion of lower symmetry was looked for, except any that an order of spins or orbitals brings, so the crystal may be unstable against one.", "The values with spin–orbit coupling rest on a further run, with no atom moved. All the others leave it out.", "The hull is built from a list of measured and predicted phases of these elements, in the same method. Most of those were relaxed by a learned potential and then loosely by DFT, which in a few left the potential's cell as it was.", "Without spin–orbit coupling, which lowers free atoms of Tl, Pb, Bi and Po, the cohesive energy is too high.", "A label such as Na1 counts that element's sites, in the structure's order.", "The formation energy is relative to bcc Na, hcp Tl and F₂ molecules.", "Our list of phases has no other structure of this formula, so none was compared.", "The gap of a halide in r²SCAN is typically 25 to 35% too narrow, by our tests."], "values": {"formation_energy_eV_per_atom": -2.693, "energy_above_hull_meV_per_atom": 19, "cohesive_energy_eV_per_atom": 3.73, "band_gap_eV": 3.88, "gap_is_direct": true, "least_direct_gap_eV": 3.88, "density_g_per_cm3": 4.73, "volume_Å3_per_atom": 11.83, "magnetic_order": "none", "formation_energy_with_spin_orbit_eV_per_atom": -2.683, "band_gap_with_spin_orbit_eV": 3.89, "least_direct_gap_with_spin_orbit_eV": 3.89, "dimensions_of_bonding": 3, "is_polar": false, "nearest_neighbours_Å": {"Tl–F": 2.21, "Na–F": 2.26}, "neighbours": {"Na1": "8 F (4 at 2.28 and 4 at 2.60 Å)", "Na2": "8 F at 2.26 to 2.66 Å", "Tl": "8 F (4 at 2.21 and 4 at 2.39 Å)", "F1": "5 Na at 2.27 to 2.66 Å and 1 Tl at 2.39 Å", "F2": "1 Tl at 2.21 Å and 5 Na at 2.26 to 2.63 Å"}, "shortest_distances_of_other_pairs_Å": {"Na–Na": 3.08, "Na–Tl": 3.25}, "lowest_mixture_of_other_formulas": [{"formula": "Na2TlF5", "space_group": "Pnma", "share_of_atoms": 0.571, "formation_energy_eV_per_atom": -2.532, "structure_is_by_analogy": true}, {"formula": "NaF", "space_group": "Fm-3m", "share_of_atoms": 0.429, "formation_energy_eV_per_atom": -2.951, "structure_is_from": "the Materials Project"}], "energy_above_that_mixture_meV_per_atom": 19}, "structure": {"cell": {"a": 6.932, "c": 6.892}, "sites": [["Na", "2a", 0, 0, 0], ["Na", "8g", 0.1086, 0.2524, 0.636], ["Tl", "2c", 0, 0.5, 0.25], ["F", "8g", 0.058, 0.3217, 0.9592], ["F", "8g", 0.0612, 0.1941, 0.3166]], "relaxed_in": "r²SCAN", "before_relaxation": {"source": "a calculated one from the Alexandria database", "space_group": "I-4", "cell": {"a": 7.096, "c": 7.031}, "sites": [["Na", "2a", 0, 0, 0], ["Na", "8g", 0.1096, 0.2534, 0.6352], ["Tl", "2c", 0, 0.5, 0.25], ["F", "8g", 0.0558, 0.3207, 0.9576], ["F", "8g", 0.0574, 0.1968, 0.3176]]}}, "notes_on_the_results": {"notes": ["Through its 8 F, Na1 shares faces with 8 Na, edges with 4 Tl, and corners with 8 Na. Through its 8 F, Na2 shares faces with 6 Na and 2 Tl, edges with 4 Na, and corners with 6 Na and 2 Tl. Through its 8 F, Tl shares faces with 8 Na, edges with 4 Na, and corners with 8 Na.", "The relaxed crystal is itself among the listed phases, one from Alexandria.", "No moments survive from a start with parallel spins.", "The band gap is direct, at Γ. The valence bands are as high at a point near k = (0.06, 0, 0.29), to within 0.01 eV. Here k is in the reciprocal axes of the conventional cell."]}, "run_times": {"relaxation_and_ground_state": ["The learned potential PET-MAD, first guess at the structure, which DFT may not use (14 atoms): 12 s on 4 vCPUs (Intel Xeon).", "r²SCAN single point, 3 runs (14 atoms): from 10 s (32 k-points) to 18 s (256 k-points) on 4 vCPUs, summing to 41 s.", "r²SCAN relaxation (14 atoms, 4×4×4 k-mesh, 4 steps): 18 s on 4 vCPUs (Intel Xeon).", "r²SCAN single point with band energies, 2 runs (14 atoms, 4×4×4 k-mesh): 13 s (bands at 54 k-points) and 14 s (bands at 19 k-points) on 4 vCPUs.", "r²SCAN+SOC single point with band energies (14 atoms, 32 k-points, bands at 10 k-points): 13 s on 16 vCPUs (Intel Xeon).", "Together these used 10 vCPU-minutes."]}}